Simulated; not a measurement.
{"formula": "NH4Cl", "space_group": "P-43m", "property": "the elastic constants, and the bulk, shear and Young's moduli", "method": {"name": "small strains, starting from the crystal as relaxed in r²SCAN+D4", "program": "our DFT code", "run_in": "r²SCAN+D4", "as_run": ["Our DFT code strained the relaxed crystal, in r²SCAN+D4."], "in_general": "The cell is strained slightly along each independent direction, its atoms are relaxed, and the elastic constants are read from the stresses, in the ground state's own method and magnetic order. The moduli are Hill's means for a dense polycrystal at 0 K. They say how a perfect crystal gives at first, and nothing of when it yields or breaks. Our DFT code, VASP or ABINIT gives the forces and stresses, and our own scripts fit the constants to them. Outside our DFT code they also relax the atoms, and they correct VASP's stress for its cutoff.", "caveats": ["The moduli of chains, molecules or separate atoms can depend strongly on how dispersion forces are treated. In our tests on seven such crystals, rVV10 multiplied r²SCAN's bulk modulus by 1.0 to 2.1, most in a noble gas and least in those with hydrogen bonds.", "At room temperature it is cubic, with its NH₄ ions in two orientations at random. This is the cubic form that it takes when cold, in which they all have the same."]}, "notes": ["Our DFT code strained the relaxed crystal, in r²SCAN+D4.", "The moduli of chains, molecules or separate atoms can depend strongly on how dispersion forces are treated. In our tests on seven such crystals, rVV10 multiplied r²SCAN's bulk modulus by 1.0 to 2.1, most in a noble gas and least in those with hydrogen bonds."], "structure": {"cell": {"a": 3.81}, "sites": [["N", "1a", 0, 0, 0], ["H", "4e", 0.1563, 0.1563, 0.1563], ["Cl", "1b", 0.5, 0.5, 0.5]], "relaxed_in": "r²SCAN+D4", "starting_structure": "a calculated one from the Materials Project"}, "values": {"bulk_modulus_in_GPa": 28, "shear_modulus_in_GPa": 15, "Young's_modulus_in_GPa": 38}, "notes_on_the_results": {"notes": ["Elastic constants in GPa (atoms relaxed under strains of about 1%): C₁₁ = 48.8, C₁₂ = 17.1, C₄₄ = 14.6.", "A polycrystal, by Hill's mean: bulk modulus 27.7 GPa, shear modulus 15.1 GPa, Young's modulus 38.3 GPa, Poisson's ratio 0.27.", "A scan of these strained cells with the program dftd4 found no sharp step in D4."]}, "run_times": {"this_calculation": ["Our DFT code, r²SCAN+D4 relaxation in a fixed cell for the elastic constants, 3 runs (6 atoms, 500 k-points): from 4 s (1 step) to 8 s (5 steps) on 4 vCPUs (AMD EPYC), summing to 20 s.", "dftd4, D4 dispersion coefficients under strain (6 atoms): 1 s on 4 vCPUs (Intel Xeon).", "Together these used 84 vCPU-seconds."]}}